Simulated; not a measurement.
{"step": "MoH2(EtCp)2* + O* → MoH2(cyclo[C(CHCH3)CHCHCHCH])(EtCp)* + OH*", "abbreviations": {"EtCp": "ethylcyclopentadienyl, C7H9"}, "face": "Mo(110)", "about": "Part of a network of reactions for the thermal atomic layer deposition of Mo on itself. The slab was cut from the crystal at rev-vdW-DF2's lattice (a = 3.149 Å), and is 6.7 Å thick, with its lowest 50% of atoms held. In rev-vdW-DF2's tests of this slab with Cl, CO and an adatom, a finer k-mesh than the energies' moved an energy of adsorption by up to 0.03 eV (1.5%), a wider cell (where the site was the same) by 0.02 eV (0.8%), and more held layers by 0.02 eV (0.9%), where the percentages are of those energies' mean size. ", "method": "Plane-wave PAW DFT in our DFT code. rev-vdW-DF2 made the structures and vibrations, from starts that learned potentials proposed, and r²SCAN+rVV10, optB88-vdW and RPBE are single points on those structures. optB88-vdW is close kin to rev-vdW-DF2, so their agreement shows little, and RPBE has no dispersion, so it binds large fragments too weakly. A star marks what is adsorbed. Each fragment is alone in its cell on a clean face, where a film that grows is crowded and rough. Energies are electronic, with no zero-point energy unless they say so. The slab is Mo100, with its lowest 50 atoms held, in a cell of 1.75 nm² by 25 Å, with a dipole correction. Its k-mesh is 2×2 shifted for structures and 3×3 for energies, which are extrapolated from a Gaussian smearing of 0.2 eV. Each energy had a search for lower electronic states. rev-vdW-DF2's also tested for a magnet, and the other methods have spin only where it found one. Wavenumbers are with the slab held still, so by the reduced mass the stretch of a bond to one of its atoms is too low, by up to about half where that atom is much the lighter. Reactants and products are each at their lowest found, and apart, from runs that aren't among those timed here. For a metal complex that any cycle doses, a whole silane, H2, O2, O3 and N2O, that is only among the forms in which it lands from the gas. Atoms count as bonded within 1.22 times the sum of their covalent radii plus 0.1 Å, and hollows of different stacking aren't told apart.", "search": "The learned potential PET-MAD began 18 scans and 40 guesses with the bonds half made, and refined the lowest, which it also tried at 24 other places. Another learned potential climbed from 32 copies of the lowest tops. DFT tried 4 of the lowest paths, and a lower one may exist. Moves between sites and conformers are taken to be faster than the step. One calculator jumped between all these structures, which is the likely cause of any warning on its trajectory's energy.", "known_errors": ["Against 15 barriers of small molecules on Ru, Rh, Ir and NiAl, derived from measurements (three are those of functionals that match molecular beams, one of them RPBE), the mean absolute error was 0.41 eV (46% of the mean size) in rev-vdW-DF2, 0.50 (55%) in r²SCAN+rVV10, 0.35 (39%) in optB88-vdW and 0.16 (18%) in RPBE. On average rev-vdW-DF2 put the 7 from the gas 0.56 eV (77%) too low, the 5 splittings on the surface 0.29 eV (31%) too low and the 3 recombinations 0.28 eV (22%) too high. In rev-vdW-DF2, 29 differences between them of over 0.2 eV (0.87 on average) were 58% off, and 86% had the right sign. So rev-vdW-DF2 missed our pass mark (0.2 eV and 25%, with differences under 50% off and 85% right in sign). RPBE met it. Trends between faces are barely tested. No measured case had a halogen, a precursor or a large ligand, or was on Mo or a silicide.", "In all 26 whole reactions that were checked against tabulated enthalpies (of metal halides, carbonyls and RuO₄), all four methods put the way from the gaseous precursor to the film too far uphill, by a mean 1.6 to 1.9 eV a molecule (47% to 57% of the mean size). Their spread doesn't show this error, and how it's shared among the steps is unknown.", "A random 162 steps were searched again on PET-MAD alone, about three times as hard and from another seed. In rev-vdW-DF2 its top was over 0.1 eV lower (about 14% of a typical barrier) in 24, and that much higher in 11. Only 10 of the lower ones were converged saddles that lead to the products, and those were at most 0.5 eV lower.", "As a test of the program alone, VASP made r²SCAN+rVV10 single points on the same structures for 1099 steps of smaller fragments without spin. Its barriers differed from our DFT code's by a mean 0.004 eV (0.6% of their mean size), and by at most 0.03."], "outcome": "The top is a saddle that was converged on DFT's forces, with a negative curvature along its mode. DFT relaxations from its two sides gave the structures before and after it. Those could stop at 0.05 eV/Å, so either may be a shelf and no true minimum.", "top_above_the_reactants_eV": {"rev-vdW-DF2": 1.36, "r²SCAN+rVV10": 1.4, "optB88-vdW": 1.42, "RPBE": 1.69, "range": "0.33 eV, 22% of their mean size (0.06 eV without RPBE)"}, "reaction_energy_eV": {"rev-vdW-DF2": 0.37, "r²SCAN+rVV10": 0.27, "optB88-vdW": 0.45, "RPBE": 0.84, "range": "0.57 eV, 118% of their mean size (0.18 eV without RPBE)", "signs": "agree"}, "rates": {"about": "By transition-state theory, at kT/h over the highest in free energy of the top and the two sides, with no tunnelling, diffusion or count of equivalent paths. Where two fragments meet, a constant is per site, and is to be multiplied by both coverages. The adsorbate's atoms vibrate harmonically on a rigid slab, with imaginary modes and those under 50 cm⁻¹ raised to that, which understates the entropy of what is loosely bound.", "°C": [200, 300, 400], "forward": {"rev-vdW-DF2_zero_point_change_to_the_top_eV": -0.13, "rev-vdW-DF2_prefactor_over_the_top_at_300_°C_per_s": "1.5e+12", "log10_rate_constant_per_s": {"rev-vdW-DF2": [-0.9, 1.4, 3.0], "r²SCAN+rVV10": [-1.4, 1.0, 2.7], "optB88-vdW": [-1.6, 0.9, 2.6], "RPBE": [-4.4, -1.5, 0.6], "range": [3.5, 2.9, 2.4], "range_without_RPBE": [0.7, 0.5, 0.4]}}, "backward": {"rev-vdW-DF2_zero_point_change_to_the_top_eV": -0.07, "rev-vdW-DF2_prefactor_over_the_top_at_300_°C_per_s": "9.4e+12", "log10_rate_constant_per_s": {"rev-vdW-DF2": [3.1, 4.9, 6.1], "r²SCAN+rVV10": [1.6, 3.6, 5.0], "optB88-vdW": [3.3, 5.0, 6.2], "RPBE": [4.7, 6.2, 7.2], "range": [3.1, 2.6, 2.2], "range_without_RPBE": [1.7, 1.4, 1.2]}}}, "in_rev-vdW-DF2": {"apart": {"MoH2(EtCp)2*": "Mo to 4 Mo; C to 1 Mo (×3); C to 3 Mo; C to 2 Mo (×2); H to 1 Mo (×2)", "O*": "O to 3 Mo", "MoH2(cyclo[C(CHCH3)CHCHCHCH])(EtCp)*": "Mo to 4 Mo; C to 2 Mo (×2); C to 1 Mo (×3); C to 3 Mo; H to 1 Mo (×2)", "OH*": "O to 3 Mo"}, "along_the_path": {"before": {"eV_against_the_top_on_the_structures_mesh": -1.27, "parting_C6–H8_Å": 1.1, "forming_H8–O36_Å": 2.63, "bonded": "Mo to 4 Mo; C to 1 Mo (×3); C to 2 Mo (×3); H to 1 Mo (×2); O to 3 Mo"}, "top": {"eV_against_the_top_on_the_structures_mesh": 0.0, "parting_C6–H8_Å": 1.52, "forming_H8–O36_Å": 1.17, "bonded": "Mo to 4 Mo; C to 1 Mo (×5); H to 1 Mo (×3); C to 2 Mo (×2); O to 3 Mo"}, "after": {"eV_against_the_top_on_the_structures_mesh": -0.55, "parting_C6–H8_Å": 3.78, "forming_H8–O36_Å": 0.97, "bonded": "Mo to 4 Mo; C to 1 Mo (×4); C to 2 Mo; C to 3 Mo; H to 1 Mo (×2); O to 3 Mo"}}, "at_the_top": {"bonds_to_the_slab_Å": {"Mo1–Mo(s)": [2.65, 2.76, 2.92, 3.1], "C6–Mo(s)": [2.47], "H8–Mo(s)": [2.01], "C9–Mo(s)": [2.5], "C10–Mo(s)": [2.18], "C12–Mo(s)": [2.32, 2.49], "C14–Mo(s)": [2.41, 2.61], "C16–Mo(s)": [2.22], "C28–Mo(s)": [2.68], "H34–Mo(s)": [1.89], "H35–Mo(s)": [1.93], "O36–Mo(s)": [2.07, 2.08, 2.33]}, "own_bonds_Å": {"C2–C6": 1.54, "C6–C9": 1.48, "Mo1–C10": 2.47, "C9–C10": 1.49, "Mo1–H11": 2.08, "C10–C12": 1.5, "C12–C14": 1.5, "C9–C16": 1.46, "C14–C16": 1.49, "C18–C22": 1.53, "Mo1–C25": 2.33, "C22–C25": 1.5, "Mo1–C26": 2.31, "C25–C26": 1.43, "Mo1–C28": 2.3, "C26–C28": 1.44, "Mo1–C30": 2.34, "C28–C30": 1.43, "Mo1–C32": 2.34, "C25–C32": 1.44, "C30–C32": 1.42, "Mo1–H34": 1.82, "Mo1–H35": 1.86, "H8–O36": 1.17}, "bader_charge_e": -2.36, "bader_charges_e": {"Mo1": 0.85, "C2": 0.02, "C6": -0.26, "C9": -0.15, "C10": -0.31, "C12": -0.28, "C14": -0.29, "C16": -0.21, "C18": 0.03, "C22": 0.07, "C25": -0.12, "C26": -0.13, "C28": -0.22, "C30": -0.11, "C32": -0.14, "O36": -1.13}, "work_function_eV": {"clean": 4.84, "with_it": 3.78}, "d_band_centre_of_the_bonded_atoms_when_clean_eV": -0.2, "largest_move_of_a_slab_atom_Å": 0.15, "wavenumbers_cm-1": "1106i 43 49 68 83 98 102 105 126 162 176 184 188 206 225 232 253 257 283 323 332 343 346 363 386 420 433 459 504 519 523 568 576 578 599 615 633 690 719 755 762 794 806 810 818 842 851 858 863 874 912 927 936 968 973 980 997 1015 1025 1026 1032 1038 1046 1058 1087 1111 1142 1184 1192 1200 1219 1238 1244 1268 1288 1293 1305 1325 1337 1345 1350 1365 1381 1388 1423 1435 1440 1441 1449 1455 1574 2582 2745 2892 2902 2909 2942 2944 2984 2991 3003 3018 3022 3028 3052 3109 3119 3137", "structure_Å": "Mo1 0.00 0.00 2.19; C2 -0.28 -3.61 3.79; H3 -0.84 -2.67 3.64; H4 0.42 -3.47 4.63; H5 -1.01 -4.38 4.08; C6 0.48 -4.04 2.52; H7 0.85 -5.07 2.65; H8 -0.85 -4.45 1.91; C9 1.65 -3.20 2.17; C10 1.77 -1.72 2.28; H11 1.29 -1.27 3.20; C12 3.22 -1.40 2.07; H13 3.61 -0.53 2.60; C14 4.00 -2.68 2.02; H15 4.90 -2.75 2.65; C16 2.99 -3.77 2.12; H17 3.21 -4.69 2.66; C18 2.26 2.60 4.28; H19 2.61 2.26 3.30; H20 1.73 3.55 4.13; H21 3.14 2.80 4.91; C22 1.36 1.56 4.95; H23 1.93 0.63 5.15; H24 1.04 1.93 5.94; C25 0.12 1.21 4.17; C26 -0.55 2.00 3.19; H27 -0.21 2.97 2.81; C28 -1.76 1.35 2.80; H29 -2.60 1.81 2.22; C30 -1.87 0.15 3.58; H31 -2.68 -0.57 3.51; C32 -0.72 0.06 4.41; H33 -0.51 -0.74 5.11; H34 -0.83 -1.59 1.89; H35 1.58 0.86 1.75; O36 -1.82 -4.83 1.39; Mo(s) -1.14 -1.32 0.05; Mo(s) -1.94 1.27 0.13; Mo(s) 1.64 -1.28 0.14; Mo(s) 0.79 1.37 0.06; Mo(s) -0.13 -3.84 0.14; Mo(s) 2.55 -3.92 -0.05; Mo(s) 4.35 -1.34 0.04; Mo(s) 5.30 -3.82 0.07; Mo(s) -1.95 -6.45 0.08; Mo(s) -2.99 -3.82 0.02"}}, "notes": ["Whatever has over nine atoms other than H is in a wider cell than the rest. Each energy is taken against its own cell's clean slab."], "doubts": ["Some of these results are doubtful; see the notes after them."], "notes_on_the_results": {"doubts": ["MoH2(EtCp)2* has a ring that lies on the slab, and holds its Mo by only one carbon, so it's well on the way to splitting.", "MoH2(cyclo[C(CHCH3)CHCHCHCH])(EtCp)* has a ring that lies on the slab, and holds its Mo by only one carbon, so it's well on the way to splitting."]}, "run_times": ["a search for a fragment's poses with the learned potential PET-MAD (135 atoms): 2,221 s on 16 vCPUs (Intel Xeon).", "a search for a step's saddles with the learned potential PET-MAD (136 atoms): 5,524 s on 16 vCPUs (Intel Xeon).", "rev-vdW-DF2 search for a saddle and its ends in our DFT code, with the learned potential PET-MAD choosing the steps, 2 runs (136 atoms): 1,756 to 2,556 s each on 16 vCPUs (AMD EPYC).", "rev-vdW-DF2 relaxation of a slab in our DFT code (100 atoms): 112 s on 16 vCPUs (AMD EPYC).", "rev-vdW-DF2 single point on a slab in our DFT code, with a search for lower electronic states, 3 runs (100 to 136 atoms): 64 to 1,104 s each on 16 vCPUs (AMD EPYC, Intel Xeon).", "r²SCAN+rVV10 single point on a slab in our DFT code, with a search for lower electronic states, 2 runs (100 to 136 atoms): 253 to 480 s each on 16 vCPUs (AMD EPYC).", "optB88-vdW single point on a slab in our DFT code, with a search for lower electronic states, 2 runs (100 to 136 atoms): 78 to 255 s each on 16 vCPUs (AMD EPYC, Intel Xeon).", "RPBE single point on a slab in our DFT code, with a search for lower electronic states, 2 runs (100 to 136 atoms): 63 to 158 s each on 16 vCPUs (AMD EPYC).", "searches for saddles and their ends with a learned potential, and not DFT (136 atoms): 9 s on one shared H100.", "rev-vdW-DF2 force constants of an adsorbate by finite differences in our DFT code, 6 runs (136 atoms): 1,183 to 9,203 s each on 16 vCPUs (AMD EPYC, Intel Xeon)."]}